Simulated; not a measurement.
{"formula": "Cs4Np3Si4O17", "space_group": "C2/m", "property": "Mössbauer parameters", "of": {"nucleus": "237Np"}, "method": {"name": "r²SCAN", "program": "dft", "known_error": "In our tests its isomer shifts missed 6 measured ones by 6 mm/s on average, of a range of 92."}, "notes": ["The parameters are for atoms at rest. They are calculated with harder PAW data than usual. Velocities are for the γ ray of 59.54 keV. They are calculated without the U, on the structure and in the magnetic order that r²SCAN+U gave. The coupling is eQVzz, for the ground level's tabulated quadrupole moment Q of +3886 mb (Stone, IAEA, INDC(NDS)-0833, 2021). A site's number counts its element's sites in the structure's order.", "The isomer shift is against NpAl₂, from the density at the nucleus by a straight line that is fitted to the measured shifts of 6 sites. So few sites, of which only one is in a metal, make the known error itself unsure. The one of Np(VI) was missed by 16 mm/s when it was left out of the fit. We haven't compared this nucleus's calculated couplings with measured ones.", "Spin–orbit coupling is left out, which can move the gradients at and beside Np. In our tests it moved some heavy elements' by next to nothing, and Bi's in Bi₂Se₃ by over half.", "The gradients are those of the magnetic state, whose order, uneven filling of the orbitals or slight distortion can give a site a gradient or an asymmetry that the structure's symmetry forbids.", "The remaining notes are on the crystal's structure and ground state.", "The ground state's moments on neptunium are the spins alone, without the orbital moments that spin–orbit coupling brings. The real moments on neptunium, and their order, may be quite different, or they may vanish.", "r²SCAN+U can choose the wrong magnetic order, or give one to a crystal that really has none."], "caution": "The crystal's structure or ground state is in some doubt; see the notes after the results.", "values": {"sites": {"Np1": {"isomer_shift_mm_per_s": -36, "quadrupole_coupling_mm_per_s": null}, "Np2": {"isomer_shift_mm_per_s": -23, "quadrupole_coupling_mm_per_s": null}}, "mean_isomer_shift_mm_per_s": -27}, "structure": {"cell": {"a": 11.54, "b": 7.574, "c": 11.86, "beta": 106.63}, "sites": [["Cs", "4i", 0.3188, 0, 0.4814], ["Cs", "4i", 0.3511, 0, 0.0776], ["Np", "2a", 0, 0, 0], ["Np", "4i", 0.0493, 0, 0.6854], ["Si", "8j", 0.1604, 0.2943, 0.2339], ["O", "2c", 0, 0, 0.5], ["O", "4i", 0.0899, 0, 0.8788], ["O", "4i", 0.3871, 0, 0.7842], ["O", "8j", 0.0918, 0.2015, 0.3208], ["O", "8j", 0.1251, 0.2031, 0.1051], ["O", "8j", 0.1943, 0.2024, 0.7031]], "relaxed_in": "r²SCAN+U (U = 1 eV on Np)", "starting_structure": "a guess, made by putting other elements into another crystal's structure, and relaxing or resizing it with learned potentials"}, "ground_state": {"method": "r²SCAN+U", "program": "dft", "energy_above_hull_meV_per_atom": 20, "magnetic_order": "ferrimagnetic", "kind_of_order_is_decided_in_this_method": false}, "notes_on_the_results": {"notes": ["At Np1 the calculation gives a quadrupole coupling eQVzz of +46.02 mm/s, from Vzz = +23.5 towards a neighbouring O and η = 0.81, with Vzz in 10²¹ V/m².", "At Np2 the calculation gives a quadrupole coupling eQVzz of −30.04 mm/s, from Vzz = −15.4 at 82° to its shortest bond (to O) and η = 0.40, with Vzz in 10²¹ V/m².", "No quadrupole coupling is given as a value, since the f shell may be partly filled, and this calculation can't be relied on for which of its orbitals are filled.", "No hyperfine field is given, since at Np it usually comes mostly from the 5f electrons' orbital moment, which needs spin–orbit coupling.", "The remaining notes are on the crystal's structure and ground state.", "The magnetic order is undecided, since the lowest states are too close to rank with confidence.", "An order of the f orbitals strains the crystal by up to 0.3% and shifts atoms by up to 0.04 Å, which is averaged out in the structure that is given.", "The electrons with a U may settle in several states, and this is the lowest that a search found in this cell."]}, "run_times": {"this_property": ["r²SCAN single point, 2 runs (28 atoms, spin-polarised): 28 s (24 k-points) and 2.0 min (90 k-points) on 16 vCPUs (AMD EPYC).", "r²SCAN single point with electric field gradients (28 atoms, 90 k-points, spin-polarised, 800 eV cutoff): 9.9 min on 16 vCPUs (Intel Xeon).", "Together these used 3.3 vCPU-hours."]}}